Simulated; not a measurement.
{"title": "Selective deposition: MoO₂Cl₂ [dichlorodioxomolybdenum] on a layer of the inhibitor aniline on bare NiSi(010), in the setting Pnma, whose b is the shortest axis", "layer": {"each_molecule_binds_by": "aniline → C₆H₆N* + H*", "molecules_in_the_full_cell": 4, "molecules_per_nm2": 3.5, "note": "The layer is taken as given here, whether or not it would form and last at a process's temperature."}, "notation": "A star marks what is bound to the surface, and an inhibitor's group is written as its formula in square brackets.", "series": [{"series": "Selective deposition: MoO₂Cl₂ [dichlorodioxomolybdenum] on a layer of aniline on each surface", "what_changes": "the surface"}, {"series": "Selective deposition: each precursor on a layer of aniline on bare NiSi(010), in the setting Pnma, whose b is the shortest axis", "what_changes": "the precursor"}, {"series": "Selective deposition: MoO₂Cl₂ [dichlorodioxomolybdenum] on a layer of each inhibitor on bare NiSi(010), in the setting Pnma, whose b is the shortest axis", "what_changes": "the inhibitor"}], "method": {"slab": "The slab was cut from the bulk crystal, with 5 atomic layers. The lowest 2 are held at the bulk's places. Learned potentials proposed the layer's packing. For this record DFT relaxed all but the 32 held atoms of the slab's 136 (Ni₄₀Si₄₀C₂₄H₂₈N₄), in a periodic cell of 10.18 by 11.09 Å at 90° (1.13 nm²) that is 27.5 Å high. Those atoms and that height are the full layer's.", "dft": "Plane-wave PAW DFT, with a cutoff of 540 eV (around which the plane waves fade out), a 2×2 mesh of k-points shifted from Γ by 0.5 and 0.5 of a step, Gaussian smearing of 0.2 eV and a dipole correction. Each gas is one molecule in a box, at the same cutoff. Structures were converged on r²SCAN+rVV10's own forces, to 0.05 eV/Å, or at worst 0.1, unless a doubt says otherwise, by our optimiser, in which a learned potential only chooses the next point. Each energy is then a single point with a search for lower electronic states, magnetic ones included. The values in optB88-vdW and rev-vdW-DF2 are such single points on r²SCAN+rVV10's structures, and not those methods' own minima or saddles.", "search": "The structures were proposed by the potential PET-MAD (PET-MAD-S 1.6, learned from r²SCAN without spin), with D3(BJ) added. For binding, the whole precursor was dropped on the layer from up to 32 starts, and the lowest were briefly annealed with the layer. A reaction's own start counts as bound too, unless the potential's way in to it has a hump that would hinder it. A lower start behind such a hump is noted, or listed as a reaction if it binds by over 1.8 eV. Each search's energies count from the lowest, in DFT, of a few forms of the layer alone, among them any lower one that it had itself made. These reactions were searched, unless a note says otherwise: up to three sorts with the face itself, at the roomiest places that the layer leaves, and the likeliest of a few sorts of attack on the inhibitor. For each, the precursor was lowered into the layer from up to 32 starts, held with its bonds half made, and annealed. The lowest structures were climbed to saddles, or scanned along those bonds. Where the top was low, the precursor was also drawn back out by stages, to look for a higher point on its way in. DFT then converged the best path's top and its products, but didn't follow the path between them. A saddle has a negative curvature in DFT along the reacting bonds, and may have soft unstable motions besides. Where none was reached, the top is a structure that springs held, without the springs' energy, which can lie above or below the true saddle. Where the way in has a top too, the values are for the one whose free energy at 500 K is estimated to be higher, and each rate takes whichever is higher by its own method and temperature. A second learned potential also annealed some of the best structures, and its structure is used where DFT found that clearly lower. A lower pose or path, or another reaction altogether, may exist.", "warnings": "The optimiser's points go through the program's interface for dynamics, which can warn of a trajectory's energy whenever the search jumps to an unrelated structure. A real change of electronic state at a given structure shows against its single point, and is then listed as a doubt.", "states": "All of these are r²SCAN+rVV10's, unless a key names another method. An atom's number is its place in the cell, and a bonded neighbour is any atom within about 1.3 times the sum of the covalent radii, which at a saddle can be a mere contact. Energies count from the surface before the step, with any arriving gas far away. Atoms' moments are Hirshfeld's. The dipole is the whole cell's, and is positive where its positive end is on top. The room above a site is the mean distance to the inhibitors' nearest heavy atom from points 1.5, 3 and 4.5 Å above it, each counted up to 6 Å. Positions are those of the precursor and the atoms that hold it, with the vacuum along +z.", "rates": "Rates are by transition-state theory, from each named method's energies on r²SCAN+rVV10's structures, with a value for each temperature. The spread is the range of the methods' logarithms. rev-vdW-DF2 and optB88-vdW are close kin, so their agreement shows little. Gases are ideal, with their translation, rigid rotation, symmetry number and spin. Vibrations from the clean face are r²SCAN+rVV10's harmonic ones for the same sort of state without the inhibitor, so they leave out any entropy that crowding takes. Estimated vibrations come from a rule of ours, which turns a gas's rigid motions into soft vibrations and is fitted to calculated ones, so their prefactors are only typical ones. On 919 calculated states, most of them outside that fit, it misses the free energy's thermal part by 12% on average (about 13-fold in a rate at 280 °C), and by far more with bulky ligands, so it's shifted to match a like calculated state where there is one. Every site is taken to cover 0.2 nm², to match the calculated one, to ignore its neighbours and to trap each molecule that strikes it while it's empty. Desorption follows from that by detailed balance. “At once” marks a constant over kT/h, about 10¹³ s⁻¹, where this theory fails and no spread is given. A reaction's rate is how fast an unreacted site is converted for good, if that were its only reaction. A product can fall back until its by-product leaves, or until a further step uses it up, which is assumed to take a second. Only the time that a site spends unreacted is counted, so a rate can exceed that step's. The rate includes the wait for a molecule, so it can't exceed the collisions, and methods that all reach that limit may still differ on the barrier. Tunnelling, other conformers and a weakly bound molecule's free gliding are left out, so the spread isn't the whole error. These are single steps on an ideal face, and not rates of growth."}, "known_errors": ["This method's transition states missed our check against measurements: r²SCAN+rVV10 put 18 of 19, mostly of small molecules on silicon and metals, lower against the gas than experiments do, and was off by 0.38 eV on average (76% of their mean size, or 3.7 decades in a rate at 250 °C), and rev-vdW-DF2 by 0.30 eV (59%). A second check judged r²SCAN+rVV10's mean errors by pass marks that we fixed beforehand. Its measurements are mostly of small molecules, and its desorptions mostly of weakly bound ones, near 200 K. The 55 free-energy barriers to desorption from metals were 22% off, mostly too high, which passes, but is no better than guessing one value for all (rev-vdW-DF2 was 30% off, mostly too low, and misses). Without Au and Ag r²SCAN+rVV10's error is 32%, which would miss. The 31 on bare oxides and graphite were 18% off, which passes (rev-vdW-DF2 was 29% off, and misses). The 20 prefactors of desorption were 1.5 decades off, mostly too high, which only just passes, but is no better than guessing one value for all. The 16 free-energy barriers to a first reaction on metals were 26% off, mostly too low, which misses (rev-vdW-DF2 was 26% off, mostly too low, and misses). The 14 free-energy barriers to a layer's decomposition on metals were 51% off, mostly too high, which misses, and is no better than guessing one value for all (rev-vdW-DF2 was 50% off, and misses). The worst was four times too high, in a perfect layer that left its fragments no free site, and 3 more layers gave no value. The 10 chances that a precursor reacts at a collision were 4.2 decades off, too high in 8, which misses, and is no better than guessing one value for all (rev-vdW-DF2 was 4.0 decades off, too high in 8, and misses). About half of those references are our estimates from the dose that saturates a face, whereas the calculation is for its best site. The 12 chances that H₂ or CH₄ reacts at a collision with a metal were 1.6 decades off, too high in 12, which passes (rev-vdW-DF2 was 1.0 decades off, too high in 10, and passes). The 43 full layers' densities were 27% off, which misses. On metals the outcome was right for 42 of 43 molecules that react on heating, and 18 of 27 that leave whole, which misses. Another 5 of its slowest cases hadn't ended. No rate was checked for a precursor of Mo, Ru or Hf, on a native oxide, or for any precursor on a layer.", "The layer is one packing in a small periodic cell, on an ideal slab, and a missing molecule repeats in every cell. A real layer has a range of gaps, and boundaries and dirt, and can spread aside to make room. A co-reactant can also change it, as by hydrolysing a silane's remaining ligands. So these numbers don't say whether a real film grows. No barrier in a layer has been checked against a measurement.", "Forty cases on layers were searched again, from another seed and with twice the effort. In r²SCAN+rVV10, 76 bound states moved by 0.06 eV on average (5% of the binding), and three were lower by 0.2 to 0.9 eV. 126 reactions' tops moved by 0.15 eV (13% of their mean distance from the gas's level): 12 were lower by 0.2 to 1.3 eV, and 14 higher by 0.2 to 1.0. So the fastest rate at 250 °C moved over a hundredfold on 17 of 75 faces. Both searches share their potentials and their rules for sites, and can miss the same path.", "Outside the rates, energies are electronic ones, extrapolated to no smearing, with no zero-point, thermal or entropy terms and no spin–orbit coupling. They hold for this slab and coverage, and the slab's size wasn't varied for this case.", "These are calculated steps on ideal slabs, and no forecast of whether or where a film grows, even where the methods agree. A rule that we built on such steps called 22 of 50 published cases of selective deposition rightly (44%), where always saying “no selectivity” gets 25.", "The NiSi(010) slab isn't in its lowest form. The values here count from the slab as it was prepared, unless they say otherwise. We didn't test whether a state has taken a lower form."], "on_the_full_layer": {"the_layer_alone": {"room_above_the_roomiest_site_Å": 2.4, "work_function_eV": 3.87, "dipole_e_Å": 0.69}, "binding": {"value": {"quantity": "adsorption energy of the whole precursor, which is negative where it binds", "eV": {"r²SCAN+rVV10": -0.72, "optB88-vdW": -0.86, "rev-vdW-DF2": -0.64}, "agreement": "The slab's 3 methods with dispersion agree on the sign, and span 0.22 eV, or 31% of r²SCAN+rVV10's value."}, "held_by": "no bond or hydrogen bond, going by distances", "shortest_distances_Å": {"its Cl to an inhibitor's H": 2.82}, "height_of_its_Mo_above_the_undisturbed_layer's_highest_heavy_atom_Å": 0.2, "bader_charge_of_the_bound_molecule_e": -0.28}, "reactions": [{"sort": "scission of its Mo–O bond", "equation": "MoO₂Cl₂ → MoOCl₂* + O*", "outcome": "DFT converged a saddle, which in the learned potential leads from the whole precursor to the products. On the way in between the inhibitors, the potential found no hump that lay above both its own top of the reaction and a level 1.1 eV under the gas.", "values": [{"quantity": "energy of the saddle, from the layer and the gas apart", "eV": {"r²SCAN+rVV10": 1.28, "optB88-vdW": 1.38, "rev-vdW-DF2": 1.55}, "agreement": "The slab's 3 methods with dispersion agree on the sign, and span 0.27 eV, or 21% of r²SCAN+rVV10's value."}, {"quantity": "barrier, from the bound precursor to the saddle", "eV": {"r²SCAN+rVV10": 2.01, "optB88-vdW": 2.24, "rev-vdW-DF2": 2.19}, "agreement": "The slab's 3 methods with dispersion span 0.23 eV, or 11% of r²SCAN+rVV10's value."}, {"quantity": "that top less the same reaction's on the clean face, each from its own reactants apart, in its own cell and at its own best site, which needn't be the same one", "eV": {"r²SCAN+rVV10": 3.74, "optB88-vdW": 2.91, "rev-vdW-DF2": 3.19}, "agreement": "The slab's 3 methods with dispersion agree on the sign, and span 0.83 eV, or 22% of r²SCAN+rVV10's value."}, {"quantity": "reaction energy with all the products on the surface, from the layer and the gas apart", "eV": {"r²SCAN+rVV10": 0.29, "optB88-vdW": 0.35, "rev-vdW-DF2": 0.5}, "agreement": "The slab's 3 methods with dispersion agree on the sign, and span 0.21 eV, or 72% of r²SCAN+rVV10's value."}], "states": [{"state": "the reaction's top", "energy_eV": 1.28, "lengths_Å": {"Mo137–O138": 2.85, "Mo137–Si78": 3.45, "O138–Si78": 1.67}, "height_of_its_Mo_above_the_undisturbed_layer's_highest_heavy_atom_Å": -3.0, "bonded_neighbours_Å": {"Si78": "O138 1.67, H136 1.89, C87 1.89, Ni65 2.26, Ni69 2.50, Ni52 2.53, Ni54 2.68", "Mo137": "O139 1.68, H122 2.03, Cl141 2.33, Cl140 2.35, Si73 2.77", "O138": "Si78 1.67, Ni69 1.87"}, "bader_charges_e": {"Si78": 1.96, "Mo137": 1.86, "O138": -1.39}, "moments_muB": {"cell": 0.54, "Si78": 0.0, "Mo137": 0.36, "O138": 0.0}, "work_function_eV": 4.35, "dipole_e_Å": 0.38}, {"state": "the products on the surface", "energy_eV": 0.29, "lengths_Å": {"Mo137–O138": 4.33, "Mo137–Si78": 4.11, "O138–Si78": 1.68}, "height_of_its_Mo_above_the_undisturbed_layer's_highest_heavy_atom_Å": -2.9, "bonded_neighbours_Å": {"Si78": "O138 1.68, C87 1.92, Ni65 2.32, Ni52 2.37, Ni54 2.45, Ni69 2.50, Si59 2.88", "Mo137": "O139 1.67, H136 1.78, H122 1.87, Cl141 2.35, Cl140 2.38, Si73 2.62", "O138": "Si78 1.68, Ni69 1.87, Ni67 2.18"}, "bader_charges_e": {"Si78": 1.76, "Mo137": 1.81, "O138": -1.37}, "moments_muB": {"cell": 0.5, "Si78": 0.0, "Mo137": 0.3, "O138": 0.0}, "work_function_eV": 4.43, "dipole_e_Å": 0.34}]}, {"sort": "scission of its Mo–Cl bond", "equation": "MoO₂Cl₂ → MoO₂Cl* + Cl*", "outcome": "Its products didn't keep their bonds as DFT relaxed them."}, {"sort": "an attack at the inhibitor's own N–H", "equation": "[C₆H₅N]H* + MoO₂Cl₂ → [C₆H₅N]MoOCl₂(OH)*", "outcome": "DFT converged a saddle, which in the learned potential leads from the whole precursor to the products. On the way in between the inhibitors, the potential found no hump that lay above both its own top of the reaction and a level 1.1 eV under the gas.", "values": [{"quantity": "energy of the saddle, from the layer and the gas apart", "eV": {"r²SCAN+rVV10": 0.31, "optB88-vdW": 0.44, "rev-vdW-DF2": 0.62}, "agreement": "The slab's 3 methods with dispersion agree on the sign, and span 0.31 eV, or 100% of r²SCAN+rVV10's value."}, {"quantity": "barrier, from the bound precursor to the saddle", "eV": {"r²SCAN+rVV10": 1.03, "optB88-vdW": 1.3, "rev-vdW-DF2": 1.26}, "agreement": "The slab's 3 methods with dispersion span 0.27 eV, or 26% of r²SCAN+rVV10's value."}, {"quantity": "reaction energy with all the products on the surface, from the layer and the gas apart", "eV": {"r²SCAN+rVV10": -0.79, "optB88-vdW": -0.54, "rev-vdW-DF2": -0.33}, "agreement": "The slab's 3 methods with dispersion agree on the sign, and span 0.46 eV, or 58% of r²SCAN+rVV10's value."}], "states": [{"state": "the reaction's top", "energy_eV": 0.31, "lengths_Å": {"H88–O138": 1.23, "Mo137–N81": 2.28, "N81–H88": 1.28}, "height_of_its_Mo_above_the_undisturbed_layer's_highest_heavy_atom_Å": -1.7, "bonded_neighbours_Å": {"N81": "H88 1.28, C82 1.42, Si76 1.77, Mo137 2.28", "H88": "O138 1.23, N81 1.28, Mo137 2.06", "Mo137": "O139 1.67, O138 1.93, H88 2.06, N81 2.28, Cl140 2.30, Cl141 2.32", "O138": "H88 1.23, Mo137 1.93, Ni67 2.02"}, "bader_charges_e": {"N81": -1.63, "H88": 0.53, "Mo137": 2.29, "O138": -1.13}, "moments_muB": {"cell": 0.8, "N81": 0.01, "H88": 0.01, "Mo137": 0.71, "O138": 0.03}, "work_function_eV": 4.82, "dipole_e_Å": 0.09}, {"state": "the products on the surface", "energy_eV": -0.79, "lengths_Å": {"H88–O138": 0.97, "Mo137–N81": 2.04, "N81–H88": 3.55}, "height_of_its_Mo_above_the_undisturbed_layer's_highest_heavy_atom_Å": -1.9, "bonded_neighbours_Å": {"N81": "C82 1.42, Si76 1.74, Mo137 2.04", "H88": "O138 0.97", "Mo137": "O139 1.66, O138 2.03, N81 2.04, Cl141 2.34, Cl140 2.36", "O138": "H88 0.97, Mo137 2.03, Ni67 2.04"}, "bader_charges_e": {"N81": -1.61, "H88": 0.59, "Mo137": 2.3, "O138": -1.18}, "moments_muB": {"cell": 0.92, "N81": 0.02, "H88": 0.01, "Mo137": 0.8, "O138": 0.01}, "work_function_eV": 4.9, "dipole_e_Å": 0.04}], "positions_Å": {"the reaction's top": "Ni67 7.47 4.50 12.72; Si76 6.69 7.89 12.70; N81 6.21 7.33 14.31; C82 4.92 7.92 14.28; H88 6.36 6.07 14.15; Mo137 6.80 6.15 16.17; O138 6.91 5.06 14.58; O139 7.97 7.25 16.63; Cl140 7.05 4.43 17.68; Cl141 4.85 6.82 17.23"}}], "rates": {"celsius": [250, 400, 550], "gas_pressure_Pa": 10, "log10_collisions_with_a_site_per_second": [4.2, 4.2, 4.1], "the_whole_molecule": {"vibrations": "estimated", "entropy_of_adsorption_J_per_mol_K_at_400_C_and_1_bar": -163, "desorption": {"log10_prefactor_per_second_at_400_C": 16.4, "arrhenius_activation_energy_eV_at_400_C": {"r²SCAN+rVV10": 0.58, "rev-vdW-DF2": 0.5, "optB88-vdW": 0.71}, "log10_rate_constant_per_second": {"r²SCAN+rVV10": [10.8, 12.1, 12.9], "rev-vdW-DF2": [11.6, 12.7, "at once"], "optB88-vdW": [9.5, 11.1, 12.0], "spread": [2.1, 1.6, null]}}, "log10_share_of_sites_taken_if_it_did_not_react": {"r²SCAN+rVV10": [-6.6, -7.9, -8.7], "rev-vdW-DF2": [-7.4, -8.5, -9.2], "optB88-vdW": [-5.3, -6.9, -7.9], "spread": [2.1, 1.6, 1.3]}}, "reactions": [{"equation": "MoO₂Cl₂ → MoOCl₂* + O*", "note": "By r²SCAN+rVV10 at 250 °C its product mostly falls back, so its rate rests on the assumed further step, and would be higher if that is quicker.", "vibrations": "from the clean face and estimated", "over_its_transition_state_from_the_bound_molecule": {"log10_prefactor_per_second_at_400_C": 11.4, "log10_rate_constant_per_second": {"r²SCAN+rVV10": [-7.8, -3.5, -0.8], "rev-vdW-DF2": [-9.6, -4.9, -1.9], "optB88-vdW": [-10.0, -5.3, -2.2], "spread": [2.2, 1.8, 1.4]}}, "log10_rate_per_site_per_second_if_it_were_the_only_reaction": {"r²SCAN+rVV10": [-18.1, -17.3, -16.7], "rev-vdW-DF2": [-20.2, -18.9, -18.1], "optB88-vdW": [-18.7, -17.8, -17.1], "spread": [2.1, 1.6, 1.4]}}, {"equation": "[C₆H₅N]H* + MoO₂Cl₂ → [C₆H₅N]MoOCl₂(OH)*, where the inhibitor's group is in square brackets", "note": "By r²SCAN+rVV10 at 250 °C its product mostly falls back, so its rate rests on the assumed further step, and would be higher if that is quicker.", "vibrations": "estimated", "over_its_transition_state_from_the_bound_molecule": {"log10_prefactor_per_second_at_400_C": 11.4, "arrhenius_activation_energy_eV_at_400_C": {"r²SCAN+rVV10": 0.97, "rev-vdW-DF2": 1.2, "optB88-vdW": 1.24}, "log10_rate_constant_per_second": {"r²SCAN+rVV10": [2.1, 4.2, 5.5], "rev-vdW-DF2": [-0.1, 2.5, 4.1], "optB88-vdW": [-0.5, 2.2, 3.9], "spread": [2.6, 2.0, 1.6]}}, "log10_reverse_rate_constant_per_second": {"r²SCAN+rVV10": [3.3, 5.5, 6.9], "rev-vdW-DF2": [4.7, 6.6, 7.8], "optB88-vdW": [4.4, 6.4, 7.6], "spread": [1.4, 1.1, 0.9]}, "log10_rate_of_first_reaching_its_product_per_site_per_second": {"r²SCAN+rVV10": [-4.5, -3.7, -3.2], "rev-vdW-DF2": [-7.5, -6.1, -5.1], "optB88-vdW": [-5.8, -4.7, -4.1], "spread": [3.0, 2.4, 1.9]}, "log10_rate_per_site_per_second_if_it_were_the_only_reaction": {"r²SCAN+rVV10": [-7.8, -9.3, -10.2], "rev-vdW-DF2": [-12.2, -12.7, -13.0], "optB88-vdW": [-10.2, -11.1, -11.7], "spread": [4.4, 3.4, 2.8]}}]}}, "on_the_layer_with_one_molecule_missing": {"the_layer_alone": {"room_above_the_roomiest_site_Å": 3.5, "work_function_eV": 3.92, "dipole_e_Å": 0.65}, "binding": {"value": {"quantity": "adsorption energy of the whole precursor, which is negative where it binds", "eV": {"r²SCAN+rVV10": -2.76, "optB88-vdW": -2.41, "rev-vdW-DF2": -2.21}, "agreement": "The slab's 3 methods with dispersion agree on the sign, and span 0.55 eV, or 20% of r²SCAN+rVV10's value."}, "held_by": "bonding of its O to the face's Si, bonding of its Mo to the face's Si, bonding of its Cl to the face's Ni and hydrogen bonding of its O to an inhibitor's H", "shortest_distances_Å": {"its Cl to the face's Ni": 2.4, "its Mo to the face's Si": 2.76, "its O to the face's Si": 1.65}, "height_of_its_Mo_above_the_undisturbed_layer's_highest_heavy_atom_Å": -2.9, "bader_charge_of_the_bound_molecule_e": -1.34}, "reactions": [{"sort": "scission of its Mo–O bond", "equation": "MoO₂Cl₂ → MoOCl₂* + O*"}], "not_searched": ["No further reaction was searched, since in the learned potential the precursor reacts freely with the face itself."], "rates": {"celsius": [250, 400, 550], "gas_pressure_Pa": 10, "log10_collisions_with_a_site_per_second": [4.2, 4.2, 4.1], "the_whole_molecule": {"vibrations": "estimated", "entropy_of_adsorption_J_per_mol_K_at_400_C_and_1_bar": -197, "desorption": {"log10_prefactor_per_second_at_400_C": 18.2, "arrhenius_activation_energy_eV_at_400_C": {"r²SCAN+rVV10": 2.69, "rev-vdW-DF2": 2.13, "optB88-vdW": 2.33}, "log10_rate_constant_per_second": {"r²SCAN+rVV10": [-7.7, -1.9, 1.7], "rev-vdW-DF2": [-2.3, 2.3, 5.2], "optB88-vdW": [-4.3, 0.8, 3.9], "spread": [5.4, 4.2, 3.5]}}, "log10_share_of_sites_taken_if_it_did_not_react": {"r²SCAN+rVV10": [0.0, 0.0, 0.0], "rev-vdW-DF2": [0.0, 0.0, -1.1], "optB88-vdW": [0.0, 0.0, -0.2], "spread": [0.0, 0.0, 1.1]}}, "reactions": [{"equation": "MoO₂Cl₂ → MoOCl₂* + O*"}]}}, "notes_on_the_results": {"doubts": ["This five-layer slab takes a (1×2) distortion of up to 0.5 Å, which is calculated and not a measured one, and an adsorbate can change it."]}, "run_times": ["annealing of the layer with the learned potential PET-MAD and D3(BJ), 2 runs (122 to 136 atoms): 263 to 279 s each on 16 vCPUs (AMD EPYC).", "search for the precursor's poses on the layer with the learned potential PET-MAD and D3(BJ), 2 runs (127 to 141 atoms): 617 to 679 s each on 16 vCPUs (Intel Xeon).", "search for the precursor's reaction in the layer with the learned potential PET-MAD and D3(BJ), 4 runs (127 to 141 atoms): 1,917 to 2,180 s each on 16 vCPUs (Intel Xeon).", "r²SCAN+rVV10 relaxation of a molecule in the DFT code, with the learned potential PET-MAD choosing the steps (5 atoms): 22 s on 8 vCPUs (AMD EPYC).", "r²SCAN+rVV10 single point of a molecule in the DFT code, with a search for lower electronic states (5 atoms): 33 s on 8 vCPUs (AMD EPYC).", "r²SCAN+rVV10 relaxation, with the learned potential PET-MAD choosing the steps, 16 runs (122 to 141 atoms): 66 to 900 s each on 16 vCPUs (AMD EPYC, Intel Xeon).", "anneals by molecular dynamics, and relaxations with a learned potential, and not DFT, 10 runs (127 to 141 atoms): 43 to 97 s each on one shared H100.", "r²SCAN+rVV10 single point, with a search for lower electronic states, 17 runs (122 to 141 atoms): 377 to 1,526 s each on 16 vCPUs (AMD EPYC, Intel Xeon).", "r²SCAN+rVV10 search for a saddle in the DFT code, with the learned potential PET-MAD choosing the steps, 8 runs (127 to 141 atoms): 425 to 5,352 s each on 16 vCPUs (AMD EPYC, Intel Xeon).", "rev-vdW-DF2 single point, with a search for lower electronic states, 12 runs (122 to 141 atoms): 188 to 643 s each on 16 vCPUs (AMD EPYC, Intel Xeon).", "optB88-vdW single point, with a search for lower electronic states, 12 runs (122 to 141 atoms): 176 to 782 s each on 16 vCPUs (AMD EPYC, Intel Xeon).", "rev-vdW-DF2 single point of a molecule in the DFT code, with a search for lower electronic states (5 atoms): 16 s on 8 vCPUs (AMD EPYC).", "optB88-vdW single point of a molecule in the DFT code, with a search for lower electronic states (5 atoms): 15 s on 8 vCPUs (AMD EPYC)."]}